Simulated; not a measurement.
{"formula": "Na3RhTi2S6", "space_group": "C2/m", "property": "band gap", "method": {"name": "HSE06, without phonons or spin–orbit coupling", "program": "dft", "known_error": "In our tests on 44 magnetic insulators of 3d metals, HSE06 missed the measured gap, mostly an edge of absorption, by 0.7 eV on average, and was usually too wide."}, "notes": ["The least direct gap is taken within one spin.", "Coordinates of k are in the reciprocal axes of the conventional cell.", "The remaining notes are on the crystal's structure and ground state.", "r²SCAN can choose the wrong magnetic order, or give one to a crystal that really has none."], "caution": "Some of these results are doubtful; see the notes after them.", "structure": {"cell": {"a": 13.331, "b": 10.73, "c": 6.154, "beta": 98.62}, "sites": [["Na", "2a", 0, 0, 0], ["Na", "2d", 0, 0.5, 0.5], ["Na", "4g", 0, 0.3305, 0], ["Na", "4h", 0, 0.1707, 0.5], ["Rh", "4i", 0.2485, 0, 0.759], ["Ti", "8j", 0.2491, 0.159, 0.2309], ["S", "4i", 0.1484, 0, 0.3982], ["S", "4i", 0.3604, 0, 0.1112], ["S", "8j", 0.1422, 0.1643, 0.875], ["S", "8j", 0.1528, 0.3385, 0.3776]], "relaxed_in": "r²SCAN", "starting_structure": "a calculated one from the Alexandria database"}, "values": {"band_gap_eV": 0.97, "gap_type": "indirect, but nearly direct", "valence_top_at": "zone-boundary point k = (1, 0, 0)", "conduction_bottom_at": "zone-boundary point k = (1, 0, −0.5)", "least_direct_gap_eV": 1.0, "least_direct_gap_at": "zone-boundary point k = (1, 0, −0.5)", "sizes_of_the_largest_moments_within_atomic_spheres_μB": {"Ti": 0.79}}, "ground_state": {"method": "r²SCAN", "program": "dft", "energy_above_hull_meV_per_atom": 30, "band_gap_eV": 0.14, "magnetic_order": "ferromagnetic", "kind_of_order_is_decided_in_this_method": false}, "notes_on_the_results": {"notes": ["Both edges belong to the majority spin.", "HSE06 can hold up moments and open a false gap in a compound of a 4d or 5d metal that is really a metal, as many ruthenates and molybdates are.", "The remaining notes are on the crystal's structure and ground state.", "The crystal's relaxation began in space group C2/m with 12 atoms in the primitive cell, and didn't keep that symmetry.", "The magnetic order is undecided, since an order that lay near or below parallel spins in rougher runs has no final run on this structure.", "Calculated moments can open a gap as narrow as this crystal's in one that is really a metal, as r²SCAN's do in TaSe₂, though a real gap may also be wider."]}, "run_times": {"this_property": ["HSE06 single point with band energies, 2 runs (24 atoms, 24 k-points, spin-polarised): 2.1 min (bands at 5 k-points) and 2.5 min (bands at 6 k-points) on 16 vCPUs (Intel Xeon).", "HSE06 single point with band energies (24 atoms, 24 k-points, bands at 6 k-points, spin-polarised): 89 s on 32 vCPUs (Intel Xeon).", "PBEsol+U single point, 2 runs (24 atoms, 9 k-points, spin-polarised): 16 to 19 s each on 4 vCPUs (Intel Xeon).", "PBEsol+U search for the lowest filling of the orbitals (24 atoms, 9 k-points, spin-polarised, light settings): 15 min on 4 vCPUs (Intel Xeon).", "Together these used 3.1 vCPU-hours."]}}